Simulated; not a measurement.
{"formula": "La2Au", "space_group": "Pnma", "property": "surface energy and work function", "of": {"face": "(0 0 1)", "termination": "La, with LaAu at 0.77 Å beneath it as cut"}, "method": {"name": "r²SCAN on a slab", "program": "dft", "known_error": "In our r²SCAN tests, work functions were 0.2 eV too low on average and up to 0.7 (37 faces of 16 crystals), and five elements' mean surface energies within 21% of measurement; compounds' are untested."}, "notes": ["The surface stress is rough: in our test on one face of a metal, it went from 0.8 to 1.9 N/m with the mesh and the thickness.", "The cut breaks 15.5 La–Au (3.08 to 3.93 Å) and 15.5 La–La (3.60 to 4.02 Å) bonds per nm², for the two new faces together.", "The slab is bare and stoichiometric. A learned potential (PET-OMat) chose its cut and starting positions, from which r²SCAN relaxed it. A reconstruction may have been missed, and no other thickness was tried.", "The values leave out spin–orbit coupling."], "values": {"surface_energy_J_per_m2": 0.83, "work_function_eV": 2.58, "tensile_surface_stress_averaged_over_directions_N_per_m": 0.8, "outer_atoms_move_out_from_slab_middle_A": {"La": -0.08}}, "structure": {"cell": {"a": 7.466, "b": 5.173, "c": 9.511}, "sites": [["La", "4c", 0.0004, 0.25, 0.1723], ["La", "4c", 0.1499, 0.25, 0.5922], ["Au", "4c", 0.2416, 0.25, 0.9084]], "relaxed_in": "r²SCAN", "starting_structure": "a calculated one from the Materials Project", "slab": {"atoms": 24, "thickness_A": 19.0, "surface_cell": {"a": 5.17, "b": 7.47, "gamma": 90.0}}}, "ground_state": {"method": "r²SCAN", "program": "dft", "energy_above_hull_meV_per_atom": 0, "magnetic_order": "none"}, "run_times": {"this_property": ["The learned potential PET-OMat, first guess at the structure, which DFT may not use (12 atoms): 8 s on 4 vCPUs (Intel Xeon).", "The learned potential PET-OMat, screening and relaxations of candidate slabs, 4 runs (at most 112 atoms): from 32 s (1 face) to 3.4 min (13 faces) on 16 vCPUs, summing to 6.3 min.", "r²SCAN relaxation in a fixed cell, 6 runs (cell with vacuum): from 57 s (24 atoms, 21 k-points, 7 steps) to 5.4 min (48 atoms, 12 k-points, 6 steps) on 16 vCPUs (AMD EPYC), summing to 13 min.", "r²SCAN single point, 11 runs: from 24 s (12 atoms, 594 k-points) to 4.3 min (48 atoms, 30 k-points, cell with vacuum) on 16 vCPUs (AMD EPYC), summing to 17 min.", "Together these used 9.6 vCPU-hours.", "These runs were for 6 cuts of its faces together."]}}